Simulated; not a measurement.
{"formula": "HfMn2", "space_group": "P6_3/mmc", "property": "surface energy and work function", "of": {"face": "(0 0 0 1)", "termination": "half a plane of Mn, with Hf at 0.56 Å beneath it as cut"}, "method": {"name": "r²SCAN on a slab", "program": "dft", "known_error": "In our r²SCAN tests on four faces of Fe and Ni, work functions were 0.25 to 1.0 eV too low, and Fe's mean surface energy matched measurement; other magnets' are untested."}, "notes": ["The slab was started in the crystal's magnetic order, and no other was tried at the face.", "The surface stress is rough: in our test on one face of a metal, it went from 0.8 to 1.9 N/m with the mesh and the thickness.", "The moments are sizes, for each element's outermost atoms, however deep those lie. Each is within a sphere whose radius is about 0.4 of its atom's shortest bond, so a change in that bond at the face changes the value by that alone.", "The cut leaves half of one plane on each side, and a face that ends in a whole plane can have very different values.", "The slab is bare and stoichiometric. A learned potential (PET-OMat) chose its cut and starting positions, from which r²SCAN relaxed it. A reconstruction may have been missed, and no other thickness was tried.", "The values leave out spin–orbit coupling.", "The remaining notes are on the crystal's structure and ground state.", "A non-collinear magnetic order, of which none was calculated, may be lower.", "r²SCAN can give a metal moments that are too large, or that the real one lacks, and can choose the wrong order.", "r²SCAN's large moments on Mn made several metals' volumes over 5% too large in our tests."], "caution": "The crystal's structure or ground state is in some doubt; see the notes after the results.", "structure": {"cell": {"a": 5.154, "c": 8.262}, "sites": [["Hf", "4f", "1/3", "2/3", 0.0681], ["Mn", "2a", 0, 0, 0], ["Mn", "6h", 0.8289, 0.6578, 0.25]], "relaxed_in": "r²SCAN", "starting_structure": "a measured one from the Crystallography Open Database", "slab": {"atoms": 48, "thickness_A": 16.5, "surface_cell": {"a": 5.22, "b": 8.81, "gamma": 90.0}}}, "values": {"surface_energy_J_per_m2": 2.66, "work_function_eV": 3.33, "tensile_surface_stress_averaged_over_directions_N_per_m": 0.4, "outer_atoms_move_out_from_slab_middle_A": {"Mn": -0.07}, "moment_within_spheres_of_topmost_atoms_μB": {"Mn": 3.94}, "their_moment_within_spheres_in_the_crystal_μB": {"Mn": 3.19}}, "ground_state": {"method": "r²SCAN", "program": "dft", "energy_above_hull_meV_per_atom": 0, "magnetic_order": "antiferromagnetic"}, "notes_on_the_results": {"notes": ["The cut breaks 39.1 Hf–Mn (2.99 to 3.05 Å), 13.0 Hf–Hf (3.03 to 3.26 Å) and 13.0 Mn–Mn (2.56 to 2.57 Å) bonds per nm², for the two new faces together.", "Another cut of this face gives 2.4 J/m², as the mean of its two sides.", "The remaining notes are on the crystal's structure and ground state.", "Its volume ends 7% larger than in the measured structure from which it began, which is beyond the usual error.", "In its magnetic order, a distortion strains the crystal by up to 1.3% and shifts atoms by up to 0.06 Å, which is averaged out in the structure that is given."]}, "run_times": {"this_property": ["The learned potential PET-OMat, first guess at the structure, which DFT may not use (24 atoms): 10 s on 4 vCPUs (AMD EPYC).", "The learned potential PET-OMat, screening and relaxations of candidate slabs, 3 runs (at most 96 atoms): from 69 s (1 face) to 5.2 min (7 faces) on 16 vCPUs (AMD EPYC), summing to 7.9 min.", "r²SCAN relaxation in a fixed cell, 6 runs (spin-polarised, cell with vacuum): from 8.7 min (72 atoms, 16 k-points, 6 steps) to 26 min (72 atoms, 16 k-points, 7 steps) on 16 vCPUs, summing to 80 min.", "r²SCAN single point, 9 runs (spin-polarised): from 1.8 min (24 atoms, 616 k-points) to 28 min (72 atoms, 36 k-points, cell with vacuum) on 16 vCPUs, summing to 96 min.", "Together these used 49 vCPU-hours.", "These runs were for 6 cuts of its faces together."]}}